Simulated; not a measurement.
{"formula": "CrFe7", "space_group": "I4/mmm", "property": "electric field gradients and quadrupole couplings", "method": {"name": "r²SCAN", "program": "dft", "known_error": "In our tests on 74 crystals, none a known magnet or with a U, 83 quadrupole couplings lay typically 10% from the measured ones, but small ones can be far off, and in four salts with nearly degenerate d orbitals Fe's Mössbauer splittings were mostly 1.6 to 3 times too large."}, "notes": ["The gradients are for atoms at rest. Vzz is the tensor's principal value of largest size. A coupling is the size of eQVzz/h, for the isotope's tabulated quadrupole moment Q (Stone, IAEA, INDC(NDS)-0833, 2021). A site's number counts its element's sites in the structure's order.", "The gradients are those of the magnetic state, whose order, uneven filling of the orbitals or slight distortion can give a site a gradient or an asymmetry that the structure's symmetry forbids. Where it makes a site's atoms differ, the largest is given. An NQR line leaves out the hyperfine field of that order, which would split it.", "The remaining notes are on the crystal's structure and ground state.", "r²SCAN puts the magnetic metals Cr, Fe and Co too low in energy beside many of their compounds, so one that has been made can seem unstable, most of all where that element is among its competing phases.", "r²SCAN can give a metal moments that are too large, or that the real one lacks, and can choose the wrong order."], "caution": "Some of these results are doubtful; see the notes after them.", "structure": {"cell": {"a": 4.043, "c": 11.505}, "sites": [["Cr", "2a", 0, 0, 0], ["Fe", "2b", 0, 0, 0.5], ["Fe", "4e", 0, 0, 0.251], ["Fe", "8g", 0, 0.5, 0.1267]], "relaxed_in": "r²SCAN", "starting_structure": "a calculated one from the Alexandria database"}, "values": {"sites": {"Cr": {"Vzz_1e21_V_per_m2": 1.35, "asymmetry": 0.0, "Vzz_axis": "along c", "isotope": "53Cr", "quadrupole_coupling_size_MHz": 4.91, "highest_NQR_line_MHz": 2.45}, "Fe1": {"Vzz_1e21_V_per_m2": -2.35, "asymmetry": 0.0}, "Fe2": {"Vzz_1e21_V_per_m2": 1.19, "asymmetry": 0.0}, "Fe3": {"Vzz_1e21_V_per_m2": 2.13, "asymmetry": 0.88}}}, "ground_state": {"method": "r²SCAN", "program": "dft", "energy_above_hull_meV_per_atom": 31, "magnetic_order": "ferrimagnetic"}, "notes_on_the_results": {"notes": ["By Löwdin's projections, Cr's d orbitals hold 5.02 electrons, and dxy + dx²−y² − (dxz + dyz)/2 − dz² is +0.01, with z along the axis of Vzz. These counts move charge from anions to cations, so they compare only between sites with like neighbours, and to about 0.03 electron. A positive imbalance makes Vzz more positive, but uneven p orbitals, which aren't counted, often outweigh it.", "At Fe1, Fe2 and Fe3, a coarser mesh of k-points may change the gradient by up to a quarter, or by 0.04 × 10²¹ V/m² where it is small.", "Where the asymmetry is near 1, Vzz's sign and axis say little."]}, "run_times": {"this_property": ["r²SCAN single point with electric field gradients, 2 runs (8 atoms, spin-polarised): 48 s (2,048 k-points) and 63 s (4,000 k-points) on 16 vCPUs.", "r²SCAN single point (8 atoms, 864 k-points, spin-polarised): 82 s on 4 vCPUs (AMD EPYC).", "Together these used 35 vCPU-minutes."]}}